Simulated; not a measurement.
{"subject": "A step of wet etching: the Si–Cl bond of SiH₂(SiH₃)–Cl, attacked in water by OH⁻, with 3 further water molecules", "context": "The cluster is a free molecule that stands for one site of silicon after a halogen's etch, with no lattice to hold it. The etchant is met in TMAH, KOH and ammonia baths. Clusters and etchants are crossed systematically, so this needn't be a workable etch, and one step's rate isn't a film's etch rate.", "cluster_smiles": "[SiH3][SiH2:1][Cl:2]", "etchant_smiles": "[OH-:3]", "numbered_atoms": "1 is the centre, 2 leaves it, and 3 or an atom like it attacks. Protons on N, O, S and halogens are free to move, so the names are of the starting forms.", "total_charge": -1, "method": {"search": "A learned potential (OrbMol-v2), with a correction for the solvent that we fitted to DFT, searched at random for the complexes, intermediates and saddles, with protons passing directly or by way of the other molecules. It kept only paths on which the named etchant breaks the named bond, though a water may bind the centre too, and which leave the cluster's other bonds whole. So an attack by another of the molecules, on another bond or on a capping group may be faster. Most of that search ran on a quicker network that we taught to copy the potential, which then refined the lowest. All structures are closed shells, so no path by way of radicals, or of the solid's own electrons and holes, was searched.", "structures_and_vibrations": "B3LYP-D4 in PySCF, in a C-PCM continuum of water with SMD's radii (but at least 2 Å for metals), then converged the lowest candidates, followed each saddle downhill to both its ends by relaxations in short steps, and gave the vibrations, by differences of its forces. Its basis is def2-SVP on H to F, and def2-TZVP on heavier atoms without the main groups' f functions, with diffuse functions on N, chalcogens and halogens. Every structure, vibration and energy here is from DFT or beyond. ", "energies": "Final energies are single points by PySCF, in the def2-TZVPD basis with density fitting, in SMD's continuum of water at 25 °C, with SMD18's radii for Br and I and at least 2 Å for each metal. Elements past Kr have def2's scalar-relativistic core potentials, and there is no other relativity, no spin–orbit coupling and no counterpoise correction. The second continuum is C-PCM, with 1.2 times the van der Waals radii (1.32 Å for H, and at least 2.4 Å for metals) and no surface tensions. The values in a vacuum are on the same structures. There most ions with two or more negative charges don't bind their last electrons, which only the basis holds in. CCSD(T) is a composite estimate of its basis limit in a vacuum, with ωB97M-V's solvation energy added: Hartree–Fock in quadruple zeta, MP2's correlation extrapolated from triple and quadruple zeta (both by PySCF), and Psi4's DLPNO-CCSD(T) less its local MP2 in triple zeta, with its normal cut-offs, but for a tight one on pairs and looser ones on triples. The bases are jun-cc-pV(n+d)Z for H, B to F and Al to Cl, cc-pwCVnZ for the d block, and aug-cc-pwCVnZ less its highest diffuse shell for the heavier p block, with core potentials from Cu on. The d block's outer cores and the heavier p block's d shells are correlated, and other cores are frozen. On 14 small reactions of ours, the local approximation was 0.014 eV (0.6% of their mean size) from canonical CCSD(T) on average, and at most 0.04 eV (3%), and bound every complex a little too weakly.", "charges_and_bond_orders": "Charges, Wiberg's bond orders (both in intrinsic atomic orbitals) and frontier levels are ωB97M-V's in SMD. Atoms are numbered by their lines in that point's own structure, and angles are in degrees.", "free_energies": "A free energy adds to each method's energy the zero-point and thermal terms of a rigid rotor and harmonic oscillator, with Grimme's free-rotor entropy for soft modes, at 1 mol/L. Each state is the lowest arrangement that was found for it, with no symmetry number or entropy of conformers, so values are for one bond. Changes of conformer and of hydrogen bonds, the moves of protons away from an intermediate's centre or within the reactants' and products' complexes, and a metal's uptake of water are all taken to be fast.", "barriers_and_rates": "The barrier is the largest rise in free energy along the path, from the separate reactants, their complex, or any intermediate that is reached before that rise's top. B3LYP-D4, with estimated thermal terms, judges which minima off the path are so reached. But where such a minimum seemed deep enough to raise the barrier, and its way in lay within about 30 kJ/mol of that top, ωB97M-V at 25 °C settles it for all methods. Every method's barrier is along the path that is lowest by ωB97M-V, which needn't be its own lowest. Rates are Eyring's, with no tunnelling or recrossing. The continuum is that of pure water at 25 °C at every temperature, which is a rough stand-in for a hot or concentrated bath, and its own entropy is counted in the energy. Bringing molecules together costs a gas's entropy here, so a barrier from the separate reactants probably grows too fast with temperature, by roughly 15 kJ/mol in 100 K, and these rates give no reliable activation energy."}, "known_errors": "These calculations missed their check against measurements, in every method. On 31 measured rates of molecules in water, ωB97M-V's barriers are 13 kJ/mol (17%) off on average, which is over a hundredfold in rate. It orders 49 of 53 clearly different pairs of molecules' rates rightly, but its differences are about as far off as the measured ones are large. Against 19 etch rates of Si, Ge and their compounds, each taken as one site's barrier, it's 27 kJ/mol (30%) off, and orders only 16 of 21 clear pairs rightly, so it doesn't predict selectivities. Its 22 activation energies are 30 kJ/mol (51%) too low on average. No molecule tested an oxidation, fluoride's attack on Si, or any bond of Si or Ge but Si–O, and nothing tested HfO₂, ZrO₂, a low-k film or any III–V compound but AlN. Water's own path also runs in such a bath, so a barrier above water's doesn't mean that this etchant slows the step. In our own tests, three new searches in place of the one, with an earlier and less thorough way of following them up, moved 102 barriers by 4 kJ/mol (6%) on average, 13 of them by over 10, and by at most 26. Converging and vibrating the structures again in a triple-zeta basis on every atom moved 21 smaller cases' barriers by 1.2 kJ/mol (1.4%) on average, and by at most 4. The forces leave out the grid's response. Adding it, on a finer grid, moved 34 structures' free energies by 0.3 kJ/mol on average (0.4% of a typical barrier), and by at most 3.", "separate_reactants": {"about": "The zero of every level is the cluster alone at 1 mol/L, and the etchant together with its waters at 1 mol/L, each in the continuum.", "cluster": {"centre": "Si2", "centre's_charge": 0.62, "centre's_neighbours": [{"atoms": "Si2–Cl3", "group": "Cl, which leaves", "length_ang": 2.106, "bond_order": 0.85, "charge": -0.38, "hydrogen_bonds_accepted": 0}, {"atoms": "Si2–Si1", "group": "SiH₃", "length_ang": 2.346, "bond_order": 0.98, "charge": 0.4, "angle_from_the_leaving_atom": 108}, {"atoms": "Si2–H7", "group": "H", "length_ang": 1.482, "bond_order": 0.93, "charge": -0.13, "angle_from_the_leaving_atom": 106}, {"atoms": "Si2–H8", "group": "H", "length_ang": 1.482, "bond_order": 0.93, "charge": -0.13, "angle_from_the_leaving_atom": 106}], "highest_filled_eV": -10.136, "lowest_empty_eV": 0.819}, "etchant_with_its_waters": {"molecules": "OH⁻ + 3 H₂O", "highest_filled_eV": -9.85}}, "mechanism": "direct: no adduct of the new group was found to lie on the path", "lowest_path_found": [{"point": "the reactants' complex", "molecules": "Si₂H₅Cl + OH⁻ + 3 H₂O", "free_energy_at_25_C_kJ_per_mol": {"ωB97M-V": 28.9, "PBE0-D3(BJ)": 31.3, "r²SCAN-D4": 28.3, "LC-ωPBE-D3(BJ)": 30.4, "CCSD(T)": 31.4, "ωB97M-V in C-PCM": 33.6}, "energy_without_thermal_terms_by_ωB97M-V_kJ_per_mol": -21.0, "centre": "Si2", "centre's_charge": 0.61, "centre's_neighbours": [{"atoms": "Si2–Cl3", "group": "Cl, which leaves", "length_ang": 2.12, "bond_order": 0.83, "charge": -0.39, "hydrogen_bonds_accepted": 0}, {"atoms": "Si2–Si1", "group": "SiH₃", "length_ang": 2.345, "bond_order": 0.98, "charge": 0.39, "angle_from_the_leaving_atom": 105}, {"atoms": "Si2–H11", "group": "H", "length_ang": 1.477, "bond_order": 0.93, "charge": -0.13, "angle_from_the_leaving_atom": 105}, {"atoms": "Si2–H12", "group": "H", "length_ang": 1.478, "bond_order": 0.93, "charge": -0.13, "angle_from_the_leaving_atom": 105}]}, {"point": "held point 1", "what": "No lower saddle was found for this part, in which Si2–O4 forms, Si2–Cl3 breaks and H13 moves from O4 to O6. In its place this is the structure relaxed with Si2–O4 held apart, from which DFT falls to the bonded side when it's let go.", "force_left_on_that_bond_eV_per_ang": 0.07, "free_energy_at_25_C_kJ_per_mol": {"ωB97M-V": 28.6, "PBE0-D3(BJ)": 30.0, "r²SCAN-D4": 27.9, "LC-ωPBE-D3(BJ)": 29.9, "CCSD(T)": 31.2, "ωB97M-V in C-PCM": 33.2}, "energy_without_thermal_terms_by_ωB97M-V_kJ_per_mol": -21.8, "note": "By ωB97M-V, with the thermal terms, it lies under a neighbouring minimum, and so is no barrier from that side.", "centre": "Si2", "centre's_charge": 0.61, "centre's_neighbours": [{"atoms": "Si2–Cl3", "group": "Cl, which leaves", "length_ang": 2.118, "bond_order": 0.82, "charge": -0.4, "hydrogen_bonds_accepted": 0}, {"atoms": "Si2–Si1", "group": "SiH₃", "length_ang": 2.345, "bond_order": 0.98, "charge": 0.39, "angle_from_the_leaving_atom": 106}, {"atoms": "Si2–O4", "group": "OH₂", "length_ang": 3.368, "bond_order": 0.03, "charge": -0.87, "hydrogen_bonds_accepted": 0, "angle_from_the_leaving_atom": 172}, {"atoms": "Si2–H11", "group": "H", "length_ang": 1.481, "bond_order": 0.93, "charge": -0.13, "angle_from_the_leaving_atom": 105}, {"atoms": "Si2–H12", "group": "H", "length_ang": 1.477, "bond_order": 0.93, "charge": -0.13, "angle_from_the_leaving_atom": 105}]}, {"point": "the products' complex", "molecules": "Si₂H₆O + Cl⁻ + 3 H₂O", "free_energy_at_25_C_kJ_per_mol": {"ωB97M-V": -86.9, "PBE0-D3(BJ)": -81.1, "r²SCAN-D4": -86.1, "LC-ωPBE-D3(BJ)": -77.6, "CCSD(T)": -87.0, "ωB97M-V in C-PCM": -97.2}, "energy_without_thermal_terms_by_ωB97M-V_kJ_per_mol": -156.0, "centre": "Si2", "centre's_charge": 0.86, "centre's_neighbours": [{"atoms": "Si2–Cl3", "group": "Cl, which leaves", "length_ang": 4.047, "bond_order": 0, "charge": -0.76, "hydrogen_bonds_accepted": 3}, {"atoms": "Si2–Si1", "group": "SiH₃", "length_ang": 2.352, "bond_order": 0.96, "charge": 0.33}, {"atoms": "Si2–O5", "group": "OH", "length_ang": 1.665, "bond_order": 0.74, "charge": -0.9, "hydrogen_bonds_accepted": 1}, {"atoms": "Si2–H11", "group": "H", "length_ang": 1.484, "bond_order": 0.93, "charge": -0.16}, {"atoms": "Si2–H12", "group": "H", "length_ang": 1.489, "bond_order": 0.91, "charge": -0.17}]}], "barrier": {"at_25_C_kJ_per_mol": {"ωB97M-V": 28.9, "PBE0-D3(BJ)": 31.3, "r²SCAN-D4": 28.3, "LC-ωPBE-D3(BJ)": 30.4, "CCSD(T)": 31.4, "ωB97M-V in C-PCM": 33.6}, "range_over_the_methods_kJ_per_mol": 5.3, "that_range_as_percent_of_ωB97M-V's_barrier": 18, "by_ωB97M-V_it_runs": "from the separate reactants to the reactants' complex", "its_parts_by_ωB97M-V_kJ_per_mol": {"energy_in_a_vacuum": -57.8, "the_continuum": 36.8, "zero_point_energy": 5.8, "thermal_enthalpy": 3.7, "minus_T_times_entropy": 40.5}, "the_same_rise_by_the_structures'_B3LYP-D4_kJ_per_mol": 33.6}, "rates": [{"celsius": 25, "barrier_by_ωB97M-V_kJ_per_mol": 28.9, "log10_of_the_rate_per_second_with_1_mol_per_L_of_etchant": {"ωB97M-V": 7.7, "PBE0-D3(BJ)": 7.3, "r²SCAN-D4": 7.8, "LC-ωPBE-D3(BJ)": 7.5, "CCSD(T)": 7.3, "ωB97M-V in C-PCM": 6.9}}, {"celsius": 80, "barrier_by_ωB97M-V_kJ_per_mol": 37.4, "log10_of_the_rate_per_second_with_1_mol_per_L_of_etchant": {"ωB97M-V": 7.3, "PBE0-D3(BJ)": 7.0, "r²SCAN-D4": 7.4, "LC-ωPBE-D3(BJ)": 7.1, "CCSD(T)": 6.9, "ωB97M-V in C-PCM": 6.7}}], "net_reaction": {"about": "That bond's reaction with the neutral reagent, between separate molecules in the continuum with no explicit water, each at 1 mol/L but for water, which is pure. Against eight measured equilibria, ωB97M-V's net reactions are 28 kJ/mol (109%) too favourable for the four in which HF replaces a borate's OH, and 6 (47%) off on average for the rest.", "smiles": "O + [SiH3][SiH2]Cl >> Cl + O[SiH2][SiH3]", "free_energy_at_25_C_kJ_per_mol": {"ωB97M-V": 10.9, "PBE0-D3(BJ)": 16.6, "r²SCAN-D4": 11.0, "LC-ωPBE-D3(BJ)": 12.1, "CCSD(T)": 12.0, "ωB97M-V in C-PCM": 4.5}, "energy_without_thermal_terms_by_ωB97M-V_kJ_per_mol": 25.0}, "other_saddles_or_held_points": {"about": "These are the structures' own B3LYP-D4 energies, with no thermal terms, above the reactants' complex. None is on the paths above.", "list": [{"between": ["the products' complex", "an adduct"], "is_a_saddle": true, "energy_kJ_per_mol": -25.7, "changing_bonds_ang": ["Si–Cl 2.53", "O–H 1.06", "O–H 1.37", "O–H 1.46", "O–H 1.10"]}, {"between": ["the reactants' complex", "an adduct"], "is_a_saddle": false, "energy_kJ_per_mol": 1.7, "changing_bonds_ang": ["Si–O 3.37"]}]}, "starts_in_the_search": 10068, "doubts": ["Some of these results are doubtful; see the notes after them."], "series": ["Si–Cl, with H or SiH₃ on the centre, in which what changes is the number of SiH₃ groups on the centre", "SiH₂(SiH₃)–Cl with each etchant"], "structures_ang": {"the separate cluster": ["Si -0.390 0.420 -1.075", "Si 0.310 -0.227 1.068", "Cl 1.082 -2.182 0.932", "H 0.766 0.364 -2.006", "H -1.452 -0.507 -1.543", "H -0.924 1.805 -1.026", "H 1.406 0.615 1.602", "H -0.799 -0.286 2.048"], "the reactants' complex": ["Si -0.176 -0.893 2.233", "Si -1.219 0.789 0.976", "Cl -2.646 1.645 2.290", "O -0.378 1.818 -2.599", "O 0.805 -0.254 -1.529", "O 2.539 0.774 0.135", "O -0.746 -2.297 -1.021", "H -1.184 -1.938 2.553", "H 0.288 -0.279 3.505", "H 0.979 -1.506 1.539", "H -2.004 0.309 -0.180", "H -0.335 1.906 0.583", "H -0.244 2.545 -1.974", "H 1.357 -0.583 -2.253", "H 1.861 0.349 -0.495", "H 2.833 0.051 0.707", "H -1.653 -1.968 -1.092", "H -0.159 -1.487 -1.212", "H 0.082 1.018 -2.167"], "held point 1": ["Si -0.675 -1.203 1.458", "Si -1.820 0.830 1.225", "Cl -1.962 1.637 3.178", "O -1.510 -0.039 -2.014", "O 2.304 -1.833 -1.061", "O 1.032 0.381 -1.618", "O 1.937 1.788 0.388", "H -1.332 -1.961 2.555", "H -0.733 -2.005 0.212", "H 0.739 -0.948 1.828", "H -3.217 0.666 0.762", "H -1.129 1.866 0.430", "H -0.513 0.115 -1.864", "H 1.813 -0.969 -1.278", "H 2.481 -1.784 -0.111", "H 1.411 0.741 -2.433", "H 1.563 1.265 -0.401", "H 1.252 2.437 0.603", "H -1.640 -0.985 -1.859"], "the products' complex": ["Si 2.479 0.035 -0.776", "Si 1.738 0.866 1.296", "Cl -1.707 2.023 -0.483", "O -1.176 -0.716 -1.959", "O 0.111 0.599 1.527", "O -0.994 -1.858 0.592", "O -3.431 -0.355 0.879", "H 1.782 0.709 -1.904", "H 3.942 0.271 -0.921", "H 2.226 -1.427 -0.877", "H 2.422 0.157 2.406", "H 2.049 2.318 1.399", "H -0.388 -0.644 -2.518", "H -0.500 1.086 0.911", "H -0.538 -1.118 1.044", "H -1.312 0.191 -1.597", "H -0.981 -1.581 -0.352", "H -2.693 -1.000 0.856", "H -3.030 0.444 0.478"]}, "notes_on_the_results": {"doubts": ["The highest point of the climb is the reactants' complex, and no saddle, so the barrier is only a rough one."]}, "run_times": ["search by a learned potential (OrbMol-v2) plus a model of solvation, 2 runs (11 to 19 atoms): 298 to 979 s each on 16 vCPUs (AMD EPYC, Intel Xeon).", "convergence of saddles, with the descents to their ends, by B3LYP-D4 in C-PCM water, in PySCF, 3 runs (19 atoms): 265 to 304 s each on 8 vCPUs (AMD EPYC).", "relaxation of the lowest candidates by B3LYP-D4 in C-PCM water, in PySCF, 2 runs (19 atoms): 217 to 268 s each on 8 vCPUs (AMD EPYC).", "vibrations by B3LYP-D4 in C-PCM water, in PySCF, 3 runs (19 atoms): 252 to 299 s each on 16 vCPUs (AMD EPYC, Intel Xeon).", "def2-TZVPD single points in PySCF, in four functionals in SMD water, and in ωB97M-V also in C-PCM and a vacuum, 10 runs (2 to 19 atoms): 9 to 377 s each on 4 vCPUs (AMD EPYC, Intel Xeon).", "search by a learned potential (OrbMol-v2) plus a model of solvation, 4 runs (2 to 9 atoms): 9 to 26 s each on 4 vCPUs (AMD EPYC).", "relaxation of the lowest candidates by B3LYP-D4 in C-PCM water, in PySCF, 5 runs (2 to 11 atoms): 15 to 108 s each on 4 vCPUs (AMD EPYC).", "vibrations by B3LYP-D4 in C-PCM water, in PySCF, 5 runs (2 to 11 atoms): 7 to 101 s each on 4 vCPUs (AMD EPYC)."]}